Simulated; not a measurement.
{"formula": "Ba2PdAu4Ge3", "space_group": "P-4m2", "property": "Mössbauer parameters", "of": {"nucleus": "197Au"}, "method": {"name": "r²SCAN", "program": "dft", "known_error": "Those of linear gold(I) were 11 to 38% too small, and those of square-planar gold(III) up to 1.9 mm/s off, most of all where the measured one is near zero."}, "notes": ["Spin–orbit coupling is left out, which can move the gradients at and beside Au. In our tests it moved some heavy elements' by next to nothing, and Bi's in Bi₂Se₃ by over half.", "The line was fitted to shifts from −1.47 to +2.45 mm/s, so one outside that range may be further off."], "caution": "Some of these results are doubtful; see the notes after them.", "structure": {"cell": {"a": 4.637, "c": 10.546}, "sites": [["Ba", "2g", 0, 0.5, 0.2437], ["Pd", "1a", 0, 0, 0], ["Au", "1c", 0.5, 0.5, 0.5], ["Au", "1d", 0, 0, 0.5], ["Au", "2g", 0, 0.5, 0.8689], ["Ge", "1b", 0.5, 0.5, 0], ["Ge", "2g", 0, 0.5, 0.623]], "relaxed_in": "r²SCAN", "starting_structure": "a calculated one from the Alexandria database"}, "values": {"sites": {"Au1": {"isomer_shift_mm_per_s": null, "quadrupole_splitting_mm_per_s": 0.52, "Vzz_1e21_V_per_m2": 4.93, "asymmetry": 0, "Vzz_axis": "along c"}, "Au2": {"isomer_shift_mm_per_s": null, "quadrupole_splitting_mm_per_s": 0.23, "Vzz_1e21_V_per_m2": 2.15, "asymmetry": 0, "Vzz_axis": "along c"}, "Au3": {"isomer_shift_mm_per_s": null, "quadrupole_splitting_mm_per_s": 1.1, "Vzz_1e21_V_per_m2": 10.3, "asymmetry": 0.26, "Vzz_axis": "at right angles to c"}}}, "ground_state": {"method": "r²SCAN", "program": "dft", "energy_above_hull_meV_per_atom": 91, "magnetic_order": "none"}, "notes_on_the_results": {"notes": ["The parameters are for atoms at rest. Velocities are for the γ ray of 77.3 keV. The splitting has the sign of eQVzz, for the ground level's tabulated quadrupole moment Q of +547 mb (Stone, IAEA, INDC(NDS)-0833, 2021). A site's number counts its element's sites in the structure's order.", "At Au1 the isomer shift comes out as +2.73 mm/s.", "At Au2 the isomer shift comes out as +2.70 mm/s.", "At Au2, a coarser mesh of k-points changes the quadrupole splitting by 0.03 mm/s.", "At Au3 the isomer shift comes out as +3.68 mm/s.", "By Löwdin's projections in the DFT code, Au1's d orbitals hold 9.61 electrons, and dxy + dx²−y² − (dxz + dyz)/2 − dz² is −0.01, with z along the axis of Vzz; Au2's d orbitals hold 9.61 electrons, and dxy + dx²−y² − (dxz + dyz)/2 − dz² is +0.01, with z along the axis of Vzz; Au3's d orbitals hold 9.61 electrons, and dxy + dx²−y² − (dxz + dyz)/2 − dz² is −0.06, with z along the axis of Vzz. These counts move charge from anions to cations, so they compare only between sites with like neighbours, and to about 0.03 electron. A positive imbalance makes Vzz more positive, but uneven p orbitals, which aren't counted, often outweigh it.", "The isomer shift is against a source in Pt, from the density at the nucleus by a straight line that is fitted to the measured shifts of 12 sites. It misses those by nearly a fifth of their range, so the shift isn't given as a value."]}, "run_times": {"this_property": ["r²SCAN single point with electric field gradients (10 atoms, 1,690 k-points): 83 s on 4 vCPUs (Intel Xeon).", "r²SCAN single point with electric field gradients on a coarser k-mesh as a check (10 atoms, 784 k-points): 80 s on 4 vCPUs (Intel Xeon).", "r²SCAN single point (10 atoms, 384 k-points): 36 s on 4 vCPUs (Intel Xeon).", "Together these used 13 vCPU-minutes."]}}